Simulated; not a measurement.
{"formula": "Ba2CoTaO6", "space_group": "I4/mmm", "property": "effective masses", "method": {"name": "r²SCAN+U without spin–orbit coupling or phonons, as the bare bands' conductivity masses, averaged over each edge's carriers at 300 K", "program": "The DFT code and BoltzTraP2 26.3.1"}, "notes": ["A carrier's mass is the harmonic mean over directions.", "The distance to the next band is the least at one k-point, among the states within 0.1 eV of the edge.", "The masses are averaged over magnetic domains.", "Spin–orbit coupling on its heavy atoms can change the masses markedly.", "The moments are held in their order, which a real crystal may have lost at 300 K. Another order, even of nearly the same energy, can halve or double a heavy mass.", "These masses can depend strongly on the U, and with the same U two codes differed by a quarter in one of our tests. Real carriers in such a crystal may hop as small polarons, which are left out.", "The remaining notes are on the crystal's structure and ground state.", "In our tests on oxides, the gap in r²SCAN with a U missed measured ones by 0.5 eV on average, and was about as often too wide as too narrow.", "r²SCAN+U can choose the wrong magnetic order, or give one to a crystal that really has none.", "With a U, an order of the d orbitals can distort a crystal far more than it really does."], "caution": "Some of these results are doubtful; see the notes after them.", "structure": {"cell": {"a": 5.816, "c": 7.873}, "sites": [["Ba", "4d", 0, 0.5, 0.25], ["Co", "2a", 0, 0, 0], ["Ta", "2b", 0, 0, 0.5], ["O", "4e", 0, 0, 0.2427], ["O", "8h", 0.259, 0.259, 0]], "relaxed_in": "r²SCAN+U (U = 2.3 eV on Co)", "starting_structure": "a calculated one from the Materials Project"}, "values": {"electron_mass_mₑ": 3.9, "electron_masses_by_direction_mₑ": {"in the ab plane": 5.2, "along c": 2.6}, "electron_density_of_states_mass_mₑ": 9.1, "effective_density_of_conduction_states_at_300_K_per_cm3": 6.9e+20, "distance_to_the_next_conduction_band_of_its_spin_eV": 0.0, "hole_mass_mₑ": 1.4, "hole_masses_by_direction_mₑ": {"in the ab plane": 1.7, "along c": 0.96}, "hole_density_of_states_mass_mₑ": 2.0, "effective_density_of_valence_states_at_300_K_per_cm3": 7.3e+19, "distance_to_the_next_valence_band_of_its_spin_eV": 0.0}, "ground_state": {"method": "r²SCAN+U", "program": "dft", "energy_above_hull_meV_per_atom": 27, "magnetic_order": "antiferromagnetic", "kind_of_order_is_decided_in_this_method": false}, "notes_on_the_results": {"notes": ["The gap of these bands, 1.50 eV, is well under HSE06's, 2.60, but HSE06 can overstate the gaps of such compounds, so either may be the nearer.", "The magnetic cell is twice as large as the crystal's primitive cell. That folds the bands, so the next band can be the same one, brought from another wavevector.", "The remaining notes are on the crystal's structure and ground state.", "The crystal's relaxation began in space group Fm-3m with 10 atoms in the primitive cell, and didn't keep that symmetry.", "The crystal lies 27 meV per atom above another structure of this formula, one built by analogy with a form of Ba₂CrTaO₆, in space group P6_3/mmc."], "on_the_method": {"known_error": "We have no test on magnets or on bands as narrow as its electrons', whose masses depend strongly on the functional and the U, and whose real carriers often hop as small polarons."}}, "run_times": {"this_property": ["r²SCAN+U single point with band energies, 5 runs (20 atoms, 192 k-points, spin-polarised): from 64 s (bands at 269 k-points) to 2.0 min (bands at 291 k-points) on 16 vCPUs (Intel Xeon), summing to 7.7 min.", "BoltzTraP2, band interpolation and Boltzmann transport (20 atoms, 22 bands, 600 irreducible k-points): 11 s on 4 vCPUs (Intel Xeon).", "Together these used 2.1 vCPU-hours."]}}